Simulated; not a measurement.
{"formula": "BaSr2MgSi2O8", "space_group": "P-3m1", "property": "vacancy", "of": {"defect": "Si vacancy", "charge": 0}, "method": {"name": "r²SCAN supercell, relaxed in a fixed cell", "program": "dft", "known_error": "In 25 pure metals the vacancy's energy was 0.3 eV from the measured one on average and up to 1.1 eV off, and five vacancies other than O's in compounds with a gap were 0.2 to 1.1 eV too low; no alloy or metallic compound was checked, and of magnetic compounds only two oxides, whose O vacancies were 0.3 and 0.9 eV too high."}, "notes": ["It is in a supercell of 112 atoms that repeats every 11.0 Å.", "In the compound the chemical potential of Si is at most its element's, and wherever it is lower, the vacancy costs less by as much.", "Only the neutral defect was calculated, though in a crystal with a gap a charged one may cost less.", "The remaining notes are on the crystal's structure and ground state.", "The gap in r²SCAN is typically 20 to 30% too narrow, by our tests."], "caution": "Some of these results are doubtful; see the notes after them.", "values": {"formation_energy_with_its_atom_put_in_its_element_eV": 13.38, "the_same_with_no_atom_moved_eV": 15.66, "element_as": "Si (space group Fd-3m)", "change_of_net_moment_muB": 2.0}, "structure": {"cell": {"a": 5.495, "c": 7.02}, "sites": [["Ba", "1a", 0, 0, 0], ["Sr", "2d", "1/3", "2/3", 0.3381], ["Mg", "1b", 0, 0, 0.5], ["Si", "2d", "1/3", "2/3", 0.7706], ["O", "2d", "1/3", "2/3", 0.9988], ["O", "6i", 0.1751, 0.8249, 0.6771]], "relaxed_in": "r²SCAN", "starting_structure": "a calculated one from the Materials Project"}, "ground_state": {"method": "r²SCAN", "program": "dft", "energy_above_hull_meV_per_atom": 0, "magnetic_order": "none"}, "notes_on_the_results": {"notes": ["Relaxing moves the nearest atoms: 4 O by between 0.85 Å inwards and 0.16 Å outwards. That counts only the distance from the site, and the whole move is up to 1.41 Å. The distances that shorten by 0.4 Å or more, to under 3.6 Å, are 1 Sr–Sr from 3.90 to 3.43 Å, 1 O–O from 2.71 to 1.28 Å and 2 O–O from 3.57 to 3.08 Å.", "The crystal's gap in r²SCAN is 5.76 eV, and the vacancy leaves 3.0 electrons in it, about 0.4 eV above the valence band, and 1.0 electrons in it, about 0.9 eV above the valence band, and 2.0 empty states in it, about 2.0 eV above the valence band, and 2.0 empty states in it, about 5.5 eV above the valence band. Further filled levels lie up to about 0.3 eV above the valence band.", "Many real oxides, nitrides and halides trap a hole on one or two anions beside a cation's vacancy, and a functional without exact exchange tends to spread it. So such a vacancy's empty levels may lie much deeper in the gap, and nothing here shows that it is a shallow acceptor.", "A learned potential (PET-OMat) gave DFT its first guess. It also pushed the atoms around this vacancy to look for other minima, and the lowest that it reached in that way led DFT to a higher form. Three further starting structures for DFT had a new bond or two between the vacancy's anions. Those gave no clearly lower form. The lowest form with a new pair of O that had no moment was also relaxed with spin started on those atoms. That gave the lowest form. Such a search can miss a still lower form. Also relaxed: the same site from a starting structure with bonded anions, 0.44 eV higher (its largest move is O's 1.95 Å, its shortest new contact is O–O at 1.46 Å and its highest filled level lies about 1.5 eV above the valence band); the same site from a pushed guess, 0.61 eV higher (its largest move is O's 1.94 Å, its shortest new contact is O–O at 1.32 Å and its highest filled level lies about 1.0 eV above the valence band); the same site from a starting structure with bonded anions, 1.04 eV higher (its largest move is O's 0.66 Å, its shortest new contact is O–O at 1.35 Å and its highest filled level lies about 0.8 eV above the valence band); the same site from its first guess, 2.11 eV higher. Part of that comparison is only on the relaxation's coarser k-points."]}, "run_times": {"this_property": ["The learned potential PET-OMat, relaxations of a supercell with a vacancy (111 atoms, 1 defect position): 69 s on 16 vCPUs (Intel Xeon).", "r²SCAN relaxation in a fixed cell, 10 runs (9 k-points): from 48 s (111 atoms, 6 steps) to 9.4 min (111 atoms, spin-polarised, 11 steps) on 16 vCPUs, summing to 31 min.", "r²SCAN single point, 13 runs (111 atoms): from 39 s (9 k-points) to 5.4 min (9 k-points, spin-polarised) on 16 vCPUs, summing to 27 min.", "r²SCAN single point, 6 runs: from 6 s (14 atoms, 72 k-points) to 11 min (111 atoms, 9 k-points, spin-polarised) on 4 vCPUs, summing to 32 min.", "Together these used 18 vCPU-hours.", "Its runs, timed or not, include those on the perfect crystal, but not any shared ones behind its element's energy."]}}